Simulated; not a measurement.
{"formula": "BaZn2Al2", "space_group": "I4/mmm", "property": "electric field gradients and quadrupole couplings", "method": {"name": "r²SCAN", "program": "dft", "known_error": "In our tests on 74 crystals, 83 quadrupole couplings of various elements lay typically 10% from the measured ones, and within 25% four times in five, though small ones can be far off."}, "notes": ["The gradients are for atoms at rest. Vzz is the tensor's principal value of largest size. A coupling is the size of eQVzz/h, for the isotope's tabulated quadrupole moment Q (Stone, IAEA, INDC(NDS)-0833, 2021)."], "caution": "Some of these results are doubtful; see the notes after them.", "structure": {"cell": {"a": 4.584, "c": 10.847}, "sites": [["Ba", "2a", 0, 0, 0], ["Zn", "4d", 0, 0.5, 0.25], ["Al", "4e", 0, 0, 0.3728]], "relaxed_in": "r²SCAN", "starting_structure": "a calculated one from the Open Quantum Materials Database"}, "values": {"sites": {"Ba": {"Vzz_1e21_V_per_m2": 3.07, "asymmetry": 0.0, "isotope": "137Ba", "quadrupole_coupling_size_MHz": 17.5, "highest_NQR_line_MHz": 8.75}, "Zn": {"Vzz_1e21_V_per_m2": -2.21, "asymmetry": 0.0, "isotope": "67Zn", "quadrupole_coupling_size_MHz": 6.52, "highest_NQR_line_MHz": 1.96}, "Al": {"Vzz_1e21_V_per_m2": 0.39, "asymmetry": 0.0, "Vzz_axis": "along c (towards a neighbouring Al)", "isotope": "27Al", "quadrupole_coupling_size_MHz": 1.38, "highest_NQR_line_MHz": 0.413}}}, "ground_state": {"method": "r²SCAN", "program": "dft", "energy_above_hull_meV_per_atom": 52, "magnetic_order": "none"}, "notes_on_the_results": {"notes": ["At Al, a coarser mesh of k-points changes the gradient by 8%.", "By Löwdin's projections, Al's p orbital along the axis of Vzz holds 0.84 electrons, and the two across it 0.92 each on average. These counts move charge from anions to cations, so they compare only between sites with like neighbours, and to about 0.03 electron. In our tests an imbalance of under 0.2 electron followed the gradient poorly.", "At Ba and Zn, a coarser mesh of k-points may change the gradient by up to a quarter, or by 0.04 × 10²¹ V/m² where it is small.", "The remaining notes are on the crystal's structure and ground state.", "Another structure of this formula, one built by analogy with a form of CaZn₂Al₂, in space group I4/mmm too but with its atoms arranged differently, lies 48 meV per atom below the crystal."]}, "run_times": {"this_property": ["r²SCAN single point with electric field gradients (5 atoms, 3,888 k-points): 8 s on 16 vCPUs (AMD EPYC).", "r²SCAN single point with electric field gradients (5 atoms, 1,600 k-points): 11 s on 4 vCPUs (AMD EPYC).", "r²SCAN single point (5 atoms, 864 k-points): 10 s on 4 vCPUs (AMD EPYC).", "Together these used 3.5 vCPU-minutes."]}}